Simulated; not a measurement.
{"formula": "SrIrGa2", "space_group": "Cmcm", "property": "relaxed structure and formation energy", "method": {"name": "r²SCAN", "program": "dft", "known_error": "On alloys and other crystals with few anions or none in our tests, it missed measured formation enthalpies by 0.05 eV per atom and volumes by 1.5% on average. Its competing phases and elements may have used one too. Put on one zero, their energies agreed within 0.13 meV per atom in nine of ten, but about one magnetic run in fifty ended in another state."}, "notes": ["A learned potential took the relaxation's first steps, and DFT finished it. No distortion of lower symmetry was looked for, except any that an order of spins or orbitals brings, so the crystal may be unstable against one.", "The values with spin–orbit coupling rest on a further run, with no atom moved. All the others leave it out.", "The hull is built from a list of measured and predicted phases of these elements, in the same method. Most of those were relaxed by a learned potential and then loosely by DFT, which in a few left the potential's cell as it was.", "In our tests the cohesive energies of 22 transition metals missed by 0.4 eV per atom on average, and a compound carries its elements' errors in proportion.", "The states at the Fermi level are averaged over about 0.1 eV.", "The formation energy is relative to fcc Sr (ferromagnetic in r²SCAN, unlike the real metal; the moments lower that metal by about 8 meV per Sr atom), fcc Ir and α-Ga.", "Our list of phases has no other structure of this formula, so none was compared."], "values": {"formation_energy_eV_per_atom": -0.619, "energy_above_hull_meV_per_atom": 28, "cohesive_energy_eV_per_atom": 4.27, "band_gap_eV": 0.0, "states_at_fermi_level_per_eV_per_atom": 0.48, "unenhanced_sommerfeld_coefficient_mJ_per_K2_per_mol_of_atoms": 1.13, "density_g_per_cm3": 8.11, "volume_Å3_per_atom": 21.45, "magnetic_order": "none", "formation_energy_with_spin_orbit_eV_per_atom": -0.61, "band_gap_with_spin_orbit_eV": 0.0, "states_at_fermi_level_with_spin_orbit_per_eV_per_atom": 0.46, "dimensions_of_bonding": 3, "is_polar": false, "nearest_neighbours_Å": {"Ir–Ga": 2.56, "Sr–Ir": 3.07}, "neighbours": {"Sr": "3 Ir (1 at 3.07 and 2 at 3.32 Å), 10 Ga (4 at 3.34, 2 at 3.37 and 4 at 3.61 Å) and 2 Sr at 3.85 Å", "Ir": "6 Ga at 2.56 Å and 3 Sr (1 at 3.07 and 2 at 3.32 Å)", "Ga": "3 Ir at 2.56 Å, 3 Ga (1 at 2.80 and 2 at 2.82 Å) and 5 Sr (2 at 3.34, 1 at 3.37 and 2 at 3.61 Å)"}, "lowest_mixture_of_other_formulas": [{"formula": "SrIr2Ga2", "space_group": "Fddd", "share_of_atoms": 0.625, "formation_energy_eV_per_atom": -0.674, "structure_is_by_analogy": true}, {"formula": "SrGa2", "space_group": "P6/mmm", "share_of_atoms": 0.375, "formation_energy_eV_per_atom": -0.602, "structure_is_from": "the Materials Project"}], "energy_above_that_mixture_meV_per_atom": 28}, "structure": {"cell": {"a": 4.164, "b": 11.314, "c": 7.286}, "sites": [["Sr", "4c", 0, 0.0551, 0.25], ["Ir", "4c", 0, 0.7836, 0.25], ["Ga", "8f", 0, 0.3257, 0.0575]], "relaxed_in": "r²SCAN", "before_relaxation": {"source": "a calculated one from the Alexandria database", "space_group": "Cmcm", "cell": {"a": 4.18, "b": 11.318, "c": 7.393}, "sites": [["Sr", "4c", 0, 0.0564, 0.25], ["Ir", "4c", 0, 0.7834, 0.25], ["Ga", "8f", 0, 0.3292, 0.0559]]}}, "notes_on_the_results": {"notes": ["The relaxed crystal is itself among the listed phases, one built by analogy with a form of SrIrIn₂.", "No lower state came from starting with parallel or opposed spins."]}, "run_times": {"relaxation_and_ground_state": ["The learned potential PET-MAD, first guess at the structure, which DFT may not use (8 atoms): 19 s on 4 vCPUs (AMD EPYC).", "r²SCAN single point, 7 runs (8 atoms): from 6 s (240 k-points, light settings) to 25 s (240 k-points, spin-polarised, light settings) on 4 vCPUs (AMD EPYC), summing to 98 s.", "r²SCAN single point, 4 runs (16 atoms, spin-polarised, light settings): from 8 s (120 k-points) to 14 s (150 k-points) on 16 vCPUs (AMD EPYC), summing to 45 s.", "r²SCAN relaxation (8 atoms, 240 k-points, 5 steps): 11 s on 16 vCPUs (AMD EPYC).", "r²SCAN single point with band energies (8 atoms, 300 k-points, bands at 244 k-points): 13 s on 16 vCPUs (AMD EPYC).", "r²SCAN single point with density of states (8 atoms, 108 k-points, 864-point k-mesh for the density of states): 21 s on 4 vCPUs (AMD EPYC).", "r²SCAN+SOC single point with density of states (8 atoms, 108 k-points, 864-point k-mesh for the density of states): 27 s on 16 vCPUs (AMD EPYC).", "Together these used 35 vCPU-minutes."]}}